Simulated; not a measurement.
{"formula": "Sr2Pd3O8", "space_group": "C2/m", "property": "effective masses", "method": {"name": "r²SCAN without spin–orbit coupling or phonons, as the bare bands' conductivity masses, averaged over each edge's carriers at 300 K", "program": "The DFT code and BoltzTraP2 26.3.1"}, "notes": ["A carrier's mass is the harmonic mean over directions.", "The distance to the next band is the least at one k-point, among the states within 0.1 eV of the edge.", "Coordinates of k are in the reciprocal axes of the conventional cell.", "The remaining notes are on the crystal's structure and ground state.", "In our tests on compounds of Rh, Ir, Pd, Pt or Au with oxygen or a halogen, the gap in r²SCAN was typically 30 to 50% narrower than HSE06's, which may itself be too wide."], "caution": "Some of these results are doubtful; see the notes after them.", "structure": {"cell": {"a": 11.636, "b": 6.207, "c": 5.277, "beta": 109.78}, "sites": [["Sr", "4i", 0.2788, 0, 0.8339], ["Pd", "2a", 0, 0, 0], ["Pd", "4h", 0, 0.2527, 0.5], ["O", "4i", 0.0931, 0, 0.4021], ["O", "4i", 0.4009, 0, 0.5453], ["O", "8j", 0.1002, 0.2219, 0.8909]], "relaxed_in": "r²SCAN", "starting_structure": "a calculated one from the Alexandria database"}, "values": {"electron_mass_mₑ": 2.3, "electron_masses_by_direction_mₑ": {"along b": 1.2, "at 12° from a": 2.9, "at 12° from the normal to the ab plane": 6.7}, "electron_density_of_states_mass_mₑ": 4.4, "effective_density_of_conduction_states_at_300_K_per_cm3": 2.3e+20, "conduction_bottom_at": "near k = (0, 0.38, 0.5)", "distance_to_the_next_conduction_band_eV": 0.22, "hole_mass_mₑ": 4.0, "hole_masses_by_direction_mₑ": {"at 12° from a": 2.3, "at 12° from the normal to the ab plane": 5.4, "along b": 7.6}, "hole_density_of_states_mass_mₑ": 5.2, "effective_density_of_valence_states_at_300_K_per_cm3": 2.9e+20, "valence_top_at": "zone-boundary point k = (0, 0, 0.5)", "distance_to_the_next_valence_band_eV": 0.2}, "ground_state": {"method": "r²SCAN", "program": "dft", "energy_above_hull_meV_per_atom": 0, "magnetic_order": "none"}, "notes_on_the_results": {"notes": ["The gap of these bands, 1.16 eV, is well under HSE06's with spin–orbit coupling, 2.60, so their edges may be other states than the real ones, or have other shapes."], "on_the_method": {"known_error": "We have no test on bands as narrow as its holes', whose masses depend strongly on the functional, and whose real carriers often hop as small polarons."}}, "run_times": {"this_property": ["r²SCAN single point with band energies, 5 runs (13 atoms, 60 k-points): from 7 s (bands at 94 k-points) to 11 s (bands at 320 k-points) on 16 vCPUs (AMD EPYC), summing to 46 s.", "r²SCAN single point with band energies (13 atoms, 60 k-points, bands at 1 k-point): 7 s on 4 vCPUs (AMD EPYC).", "BoltzTraP2, band interpolation and Boltzmann transport (13 atoms, 6 bands, 624 irreducible k-points): 13 s on 4 vCPUs (AMD EPYC).", "Together these used 14 vCPU-minutes."]}}